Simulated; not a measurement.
{"formula": "MnPdCu6", "space_group": "P-6m2", "property": "electric field gradients and quadrupole couplings", "method": {"name": "r²SCAN", "program": "our DFT code", "known_error": "In our tests on 74 crystals, none a known magnet or with a U, 83 quadrupole couplings lay typically 10% from the measured ones, but small ones can be far off, and in four salts with nearly degenerate d orbitals Fe's Mössbauer splittings were mostly 1.6 to 3 times too large."}, "notes": ["The gradients are for atoms at rest. Vzz is the tensor's principal value of largest size. A coupling is the size of eQVzz/h, for the isotope's tabulated quadrupole moment Q (Stone, IAEA, INDC(NDS)-0833, 2021). A site's number counts its element's sites in the structure's order.", "The gradient at Pd is what is left of large parts that cancel. In our repeats of gradients over 0.3 × 10²¹ V/m² that passed our other checks, our DFT code's and VASP's sizes differed by over a quarter at 3 of 36 sites of Pd and 12 of 55 of Pt.", "The gradients are those of the magnetic state, whose order, uneven filling of the orbitals or slight distortion can give a site a gradient or an asymmetry that the structure's symmetry forbids. Where it makes a site's atoms differ, the largest is given. An NQR line leaves out the hyperfine field of that order, which would split it.", "The remaining notes are on the crystal's structure and ground state.", "r²SCAN can give a metal moments that are too large, or that the real one lacks, and can choose the wrong order."], "caution": "Some of these results are doubtful; see the notes after them.", "structure": {"cell": {"a": 5.209, "c": 4.216}, "sites": [["Mn", "1a", 0, 0, 0], ["Pd", "1d", "1/3", "2/3", 0.5], ["Cu", "3j", 0.5035, 0.4965, 0], ["Cu", "3k", 0.8301, 0.1699, 0.5]], "relaxed_in": "r²SCAN", "starting_structure": "a calculated one from the Alexandria database"}, "values": {"sites": {"Mn": {"Vzz_1e21_V_per_m2": -0.23, "asymmetry": 0.0, "isotope": "55Mn", "quadrupole_coupling_size_MHz": 1.83, "highest_NQR_line_MHz": 0.549}, "Pd": {"Vzz_1e21_V_per_m2": 1.81, "asymmetry": 0.0, "isotope": "105Pd", "quadrupole_coupling_size_MHz": 28.9, "highest_NQR_line_MHz": 8.66}, "Cu1": {"Vzz_1e21_V_per_m2": 2.99, "asymmetry": 0.64, "Vzz_axis": "at right angles to c (towards a neighbouring Mn)", "isotope": "63Cu", "quadrupole_coupling_size_MHz": 15.9, "highest_NQR_line_MHz": 8.47}, "Cu2": {"Vzz_1e21_V_per_m2": -3.41, "asymmetry": 0.13, "Vzz_axis": "at right angles to c (towards a neighbouring Pd)", "isotope": "63Cu", "quadrupole_coupling_size_MHz": 18.1, "highest_NQR_line_MHz": 9.09}}}, "ground_state": {"method": "r²SCAN", "program": "our DFT code", "energy_above_hull_meV_per_atom": 97, "magnetic_order": "ferromagnetic", "kind_of_order_is_decided_in_this_method": false}, "notes_on_the_results": {"notes": ["By Löwdin's projections, Cu1's d orbitals hold 9.78 electrons, and dxy + dx²−y² − (dxz + dyz)/2 − dz² is +0.03, with z along the axis of Vzz; Cu2's d orbitals hold 9.78 electrons, and dxy + dx²−y² − (dxz + dyz)/2 − dz² is −0.01, with z along the axis of Vzz. These counts move charge from anions to cations, so they compare only between sites with like neighbours, and to about 0.03 electron. A positive imbalance makes Vzz more positive, but uneven p orbitals, which aren't counted, often outweigh it.", "At Mn and Pd, a coarser mesh of k-points may change the gradient by up to a quarter, or by 0.04 × 10²¹ V/m² where it is small.", "The remaining notes are on the crystal's structure and ground state.", "The magnetic order is undecided, since the lowest states are too close to rank with confidence.", "A non-collinear magnetic order, of which none was calculated, is likely to be lower."]}, "run_times": {"this_property": ["Our DFT code, r²SCAN single point with electric field gradients, 2 runs (8 atoms, spin-polarised): 88 s (2,160 k-points) and 2.4 min (4,864 k-points) on 16 vCPUs (Intel Xeon).", "Our DFT code, r²SCAN single point (8 atoms, 1,200 k-points, spin-polarised): 2.8 min on 4 vCPUs (Intel Xeon).", "Together these used 72 vCPU-minutes."]}}